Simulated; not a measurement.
{"formula": "BaAgGaSn2", "space_group": "I-4m2", "property": "orbital make-up of the electronic states", "method": {"name": "r²SCAN, with Löwdin's projections of the states", "program": "our DFT code", "known_error": "In our tests on 61 crystals, our DFT code and VASP agreed within 0.05 eV on a centre and 1 point on a share nine times in ten, but another choice of orbitals often changes a share by 10 to 60% of itself, and typically moves a centre by 0.1 eV, or by 0.3 for an early metal's d and 0.7 for a metal's p."}, "notes": ["Our DFT code projects the states on free atoms' orbitals, made orthogonal by Löwdin's method, and our own script averages over energy, so counts and shares are approximate.", "A shell's centre is the mean energy of the middle 80% of its filled states, over all its element's atoms, and its marks are the means around their 10% and 90% points. Its count includes its share of the bonds, so a formally empty shell has one too.", "Energies are from the Fermi level, and states are counted down to −12 eV, or −17 for Ba 5p, Ga 4s, Ga 4p, Sn 5s and Sn 5p. A shell may have gaps between its marks, so its centre is a mean and needn't be a level. Weight in a distant band can pull a mark far out, and the centre too.", "Densities of states are of both spins, and are converged to about 5%, except beside narrow peaks and in dips. Those at the Fermi level are averaged over about 0.1 eV, so beside a steep edge they take in its tail.", "The rest of the states lies in shells that aren't named, such as most elements' outer s, or in no orbital, as between the atoms. Most metals' empty p shells aren't projected on, so their neighbours' counts and shares take in part of that weight.", "The empty d shell of Ba is projected on for the shares, and not for the counts.", "The d shell of Ba is wide enough to take in part of the neighbours' states, so its weight at the Fermi level can be too high.", "These states are calculated without spin–orbit coupling, which would split Ba 5p and Sn 5p."], "values": {"filled_shells": {"Ba 5p": {"electrons_per_atom": 6.0, "centre_eV": -14.15, "lower_mark_eV": -14.2, "upper_mark_eV": -13.8}, "Ag 4d": {"electrons_per_atom": 9.8, "centre_eV": -5.07, "lower_mark_eV": -5.6, "upper_mark_eV": -4.2}, "Ga 4s": {"electrons_per_atom": 1.3, "centre_eV": -6.24, "lower_mark_eV": -9.4, "upper_mark_eV": -1.6}, "Ga 4p": {"electrons_per_atom": 2.2, "centre_eV": -3.65, "lower_mark_eV": -8.6, "upper_mark_eV": -0.9}, "Sn 5s": {"electrons_per_atom": 1.4, "centre_eV": -7.7, "lower_mark_eV": -9.5, "upper_mark_eV": -3.1}, "Sn 5p": {"electrons_per_atom": 3.1, "centre_eV": -2.8, "lower_mark_eV": -6.8, "upper_mark_eV": -0.7}}, "states_at_the_fermi_level_per_eV_per_atom": 0.25, "mean_states_per_eV_per_atom_in_ranges_from_the_fermi_level": {"−1.5 to 0 eV": 0.42, "−0.3 to 0 eV": 0.3, "0 to 0.3 eV": 0.28, "0 to 1.5 eV": 0.38}, "shares_at_the_fermi_level_percent": {"Sn 5p": 46, "Ba 5d": 14, "Ga 4p": 13, "Ga 4s": 9, "Sn 5s": 5, "Ag 4d": 4, "the rest": 10}, "states_at_the_fermi_level_per_eV_per_atom_of_its_element": {"Ba 5d": 0.18, "Ag 4d": 0.044, "Ga 4s": 0.11, "Ga 4p": 0.16, "Sn 5s": 0.03, "Sn 5p": 0.29}}, "structure": {"cell": {"a": 4.905, "c": 11.337}, "sites": [["Ba", "2a", 0, 0, 0], ["Ag", "2c", 0, 0.5, 0.25], ["Ga", "2d", 0, 0.5, 0.75], ["Sn", "4e", 0, 0, 0.3735]], "relaxed_in": "r²SCAN", "starting_structure": "a calculated one from the Alexandria database"}, "ground_state": {"method": "r²SCAN", "program": "our DFT code", "energy_above_hull_meV_per_atom": 31, "magnetic_order": "none"}, "notes_on_the_results": {"notes": ["Within 1.5 eV of the Fermi level the density of states, per eV and atom and averaged over about 0.1 eV, is highest (0.65) at −1.30 eV. It stays above half of that from −1.48 to −0.43 eV. Within 1.5 eV of the Fermi level it is lowest (0.24) at −0.05 eV."]}, "run_times": {"this_property": ["Our DFT code, r²SCAN single point with density of states, 2 runs (5 atoms, 8×8×8 k-mesh, 15×15×15 k-mesh for the density of states): 77 to 79 s each on 4 vCPUs (AMD EPYC).", "Of these, the runs added for the analysis of the shells (methods run: r²SCAN) used 5.1 vCPU-minutes.", "Of these, the runs added for the analysis of the Fermi level (methods run: r²SCAN) used 5.3 vCPU-minutes.", "A calculation may also rest on runs that weren't added for it."]}}